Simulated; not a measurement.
{"formula": "La2Mg4NiPt", "space_group": "Amm2", "property": "electric field gradients and quadrupole couplings", "method": {"name": "r²SCAN", "program": "our DFT code", "known_error": "These runs use's own PAW data, which differ from the ground state's."}, "notes": ["The gradients are for atoms at rest. Vzz is the tensor's principal value of largest size. A coupling is the size of eQVzz/h, for the isotope's tabulated quadrupole moment Q (Stone, IAEA, INDC(NDS)-0833, 2021). A site's number counts its element's sites in the structure's order.", "Spin–orbit coupling is left out, which can move the gradients at and beside Pt. In our tests it moved some heavy elements' by next to nothing, and Bi's in Bi₂Se₃ by over half.", "We haven't compared a gradient at Pt with measurement, so the known error doesn't cover it."], "caution": "Some of these results are doubtful; see the notes after them.", "values": {"sites": {"La1": {"Vzz_1e21_V_per_m2": -5.24, "asymmetry": 0.67, "isotope": "139La", "quadrupole_coupling_size_MHz": 26.1, "highest_NQR_line_MHz": 5.33}, "La2": {"Vzz_1e21_V_per_m2": 6.54, "asymmetry": 0.4, "isotope": "139La", "quadrupole_coupling_size_MHz": 32.6, "highest_NQR_line_MHz": 6.86}, "Mg1": {"Vzz_1e21_V_per_m2": -0.8, "asymmetry": 0.66, "isotope": "25Mg", "quadrupole_coupling_size_MHz": 3.86, "highest_NQR_line_MHz": 1.08}, "Mg2": {"Vzz_1e21_V_per_m2": -0.64, "asymmetry": 0.88, "isotope": "25Mg", "quadrupole_coupling_size_MHz": 3.07, "highest_NQR_line_MHz": 0.827}, "Ni": {"Vzz_1e21_V_per_m2": 5.89, "asymmetry": 0.45, "isotope": "61Ni", "quadrupole_coupling_size_MHz": 23.1, "highest_NQR_line_MHz": 11.9}, "Pt": {"Vzz_1e21_V_per_m2": 33.0, "asymmetry": 0.61, "Vzz_axis": "along c (towards a neighbouring La)"}}}, "structure": {"cell": {"a": 8.291, "b": 4.296, "c": 10.303}, "sites": [["La", "2a", 0, 0, 0], ["La", "2b", 0.5, 0, 0.1167], ["Mg", "4c", 0.1914, 0, 0.7128], ["Mg", "4c", 0.3009, 0, 0.3991], ["Ni", "2a", 0, 0, 0.277], ["Pt", "2b", 0.5, 0, 0.8314]], "relaxed_in": "r²SCAN", "starting_structure": "a calculated one from the Open Quantum Materials Database"}, "ground_state": {"method": "r²SCAN", "program": "our DFT code", "energy_above_hull_meV_per_atom": 3, "magnetic_order": "none"}, "notes_on_the_results": {"notes": ["By Löwdin's projections in our DFT code, Pt's d orbitals hold 9.26 electrons, and dxy + dx²−y² − (dxz + dyz)/2 − dz² is +0.08, with z along the axis of Vzz. These counts move charge from anions to cations, so they compare only between sites with like neighbours, and to about 0.03 electron. A positive imbalance makes Vzz more positive, but uneven p orbitals, which aren't counted, often outweigh it.", "The gradient at Pt is what is left of large parts that cancel.", "The gradient at Ni is less sure than the known error says. In our repeats of gradients over 0.3 × 10²¹ V/m² that passed our other checks, our DFT code's and VASP's sizes differed by over a quarter at 17 of 48 sites of Ni, against 4% of the sites of most other elements.", "At La1, La2, Mg1, Mg2 and Ni, a coarser mesh of k-points may change the gradient by up to a quarter, or by 0.04 × 10²¹ V/m² where it is small.", "Where the asymmetry is near 1, Vzz's sign and axis say little."]}, "run_times": {"this_property": ["Our DFT code, r²SCAN single point with electric field gradients (8 atoms, 2,240 k-points): 5.5 min on 4 vCPUs (Intel Xeon).", "Our DFT code, r²SCAN single point with electric field gradients on a coarser k-mesh as a check (8 atoms, 1,024 k-points): 2.1 min on 4 vCPUs (Intel Xeon).", "Our DFT code, r²SCAN single point (8 atoms, 480 k-points): 48 s on 4 vCPUs (AMD EPYC).", "Together these used 33 vCPU-minutes."]}}